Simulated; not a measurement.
{"formula": "LaPd6Te2", "space_group": "I4mm", "property": "plasma frequency and Fermi velocity", "method": {"name": "r²SCAN", "program": "The DFT code and BoltzTraP2 26.3.1", "known_error": "In our tests on 28 metals, its plasma frequencies missed the measured ones by 13% in the median and were mostly too high, most of all in the magnets Fe and FeSn, at 1.7 and 2.6 times the measured."}, "notes": ["BoltzTraP2 interpolated the bands from 741 irreducible k-points. The sums over the Fermi surface are at 300 K, without spin–orbit coupling. The plasma frequency is Drude's, unscreened. All electrons are taken to have one mean free path λ, which isn't calculated. Correlations that make electrons heavier are left out."], "values": {"plasma_frequency_eV": 3.03, "rms_fermi_velocity_1e5_m_per_s": 4.28, "resistivity_times_mean_free_path_1e-16_ohm_m2": 24.4, "lowest_plasma_frequency_eV": 2.55, "highest_plasma_frequency_eV": 3.24, "resistivity_times_mean_free_path_along_best_axis_1e-16_ohm_m2": 21.0, "resistivity_times_mean_free_path_along_worst_axis_1e-16_ohm_m2": 36.1}, "structure": {"cell": {"a": 4.165, "c": 21.148}, "sites": [["La", "2a", 0, 0, 0], ["Pd", "2a", 0, 0, 0.1993], ["Pd", "2a", 0, 0, 0.4979], ["Pd", "4b", 0, 0.5, 0.0998], ["Pd", "4b", 0, 0.5, 0.3982], ["Te", "2a", 0, 0, 0.3219], ["Te", "2a", 0, 0, 0.683]], "relaxed_in": "r²SCAN", "starting_structure": "a calculated one, made by putting other elements into a structure from the Materials Project or the Crystallography Open Database and relaxing it with the learned potential PET-OMat"}, "ground_state": {"method": "r²SCAN", "program": "dft", "energy_above_hull_meV_per_atom": 95, "magnetic_order": "none"}, "notes_on_the_results": {"notes": ["The plasma frequency is 3.24 eV in the ab plane and 2.55 along c, with a root mean square of 3.03. On their own k-mesh, these sums have 0.39 states per eV and atom at the Fermi level.", "The resistivity times λ is 21.0 × 10⁻¹⁶ Ω m² in the ab plane and 36.1 along c, with a harmonic mean of 24.4."]}, "run_times": {"this_property": ["r²SCAN single point with band energies (9 atoms, 256 k-points, bands at 60 k-points): 30 s on 4 vCPUs (AMD EPYC).", "r²SCAN single point with band energies, 6 runs (9 atoms, 256 k-points): from 14 s (bands at 119 k-points) to 55 s (bands at 741 k-points) on 16 vCPUs (AMD EPYC), summing to 2.9 min.", "BoltzTraP2, band interpolation and Boltzmann transport, 4 runs (9 atoms, 4 bands): from 4 s (60 irreducible k-points) to 7 s (741 irreducible k-points) on 4 vCPUs (AMD EPYC), summing to 20 s.", "Together these used 49 vCPU-minutes."]}}